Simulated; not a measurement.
{"formula": "Sc3FePd2", "space_group": "P4/mmm", "property": "orbital make-up of the electronic states", "method": {"name": "r²SCAN, with Löwdin's projections of the states", "program": "our DFT code", "known_error": "In our tests on 61 crystals, our DFT code and VASP agreed within 0.05 eV on a centre and 1 point on a share nine times in ten, but another choice of orbitals often changes a share by 10 to 60% of itself, and typically moves a centre by 0.1 eV, or by 0.3 for an early metal's d and 0.7 for a metal's p."}, "notes": ["Our DFT code projects the states on free atoms' orbitals, made orthogonal by Löwdin's method, and our own script averages over energy, so counts and shares are approximate.", "A shell's centre is the mean energy of the middle 80% of its filled states, over all its element's atoms, and its marks are the means around their 10% and 90% points. Its count includes its share of the bonds, so a formally empty shell has one too.", "Energies are from the Fermi level, and states are counted down to −12 eV, or −17 for Sc 3d. A shell may have gaps between its marks, so its centre is a mean and needn't be a level. Weight in a distant band can pull a mark far out, and the centre too.", "Densities of states are of both spins, and are converged to about 5%, except beside narrow peaks and in dips. Those at the Fermi level are averaged over about 0.1 eV, so beside a steep edge they take in its tail.", "The rest of the states lies in shells that aren't named, such as most elements' outer s, or in no orbital, as between the atoms. Most metals' empty p shells aren't projected on, so their neighbours' counts and shares take in part of that weight.", "The d shell of Sc is wide enough to take in part of the neighbours' states, so its weight in the filled states and at the Fermi level can be too high.", "The remaining notes are on the crystal's structure and ground state.", "r²SCAN puts the magnetic metals Cr, Fe and Co too low in energy beside many of their compounds, so one that has been made can seem unstable, most of all where that element is among its competing phases.", "r²SCAN can give a metal moments that are too large, or that the real one lacks, and can choose the wrong order."], "values": {"filled_shells": {"Sc 3d": {"electrons_per_atom": 1.8, "centre_eV": -2.02, "lower_mark_eV": -4.3, "upper_mark_eV": -0.3}, "Fe 3d": {"electrons_per_atom": 6.9, "centre_eV": -1.83, "lower_mark_eV": -3.0, "upper_mark_eV": -0.3}, "Pd 4d": {"electrons_per_atom": 9.3, "centre_eV": -3.7, "lower_mark_eV": -4.6, "upper_mark_eV": -2.6}}, "states_at_the_fermi_level_per_eV_per_atom": 0.75, "mean_states_per_eV_per_atom_in_ranges_from_the_fermi_level": {"−1.5 to 0 eV": 0.77, "−0.3 to 0 eV": 0.87, "0 to 0.3 eV": 0.68, "0 to 1.5 eV": 0.91}, "shares_at_the_fermi_level_percent": {"Sc 3d": 38, "Fe 3d": 35, "Pd 4d": 6, "the rest": 21}, "states_at_the_fermi_level_per_eV_per_atom_of_its_element": {"Sc 3d": 0.58, "Fe 3d": 1.58, "Pd 4d": 0.14}}, "structure": {"cell": {"a": 3.264, "c": 9.772}, "sites": [["Sc", "1a", 0, 0, 0], ["Sc", "2g", 0, 0, 0.3414], ["Fe", "1d", 0.5, 0.5, 0.5], ["Pd", "2h", 0.5, 0.5, 0.1639]], "relaxed_in": "r²SCAN", "starting_structure": "a calculated one from the Alexandria database"}, "ground_state": {"method": "r²SCAN", "program": "our DFT code", "energy_above_hull_meV_per_atom": 68, "magnetic_order": "ferromagnetic"}, "notes_on_the_results": {"notes": ["Within 1.5 eV of the Fermi level the density of states, per eV and atom and averaged over about 0.1 eV, is highest (1.33) at +1.25 eV. Within 1.5 eV of the Fermi level it is lowest (0.36) at the lower end of that range."]}, "run_times": {"this_property": ["Our DFT code, r²SCAN single point with density of states (6 atoms, 484 k-points, 2,800-point k-mesh for the density of states, spin-polarised): 26 s on 16 vCPUs (AMD EPYC)."]}}